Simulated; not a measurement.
{"film": "amorphous InGaZnO₄ of low density (5.24 g/cm³)", "defect": "one added H", "method": "Plane-wave PAW DFT in VASP 6.6.1, with the potentials In_d, Ga_d_GW, Zn, O and H, at 450 eV, in a periodic amorphous cell of about 72 metal atoms, made self-consistent at the one k-point (¼, ¼, ¼). Each run begins with a rough one in PBEsol, which in a charged cell gives a BRMIX warning, as it starts from neutral atoms. Every run is a single point at a structure that r²SCAN relaxed in our DFT code, in a cell that a learned potential had quenched. A defect's structure is a minimum from a search about one site. It needn't be the lowest there, nor its charge the stable one. The cell has one defect for about 100 O, and a uniform background cancels any charge. Its O are matched to the perfect film's by the least movement, which also names any vacant site, and a distance from the defect is from the nearest of that site and its H. The O K edge is the absorption of X-rays by one O's 1s electron, in the dipole approximation, as the mean of three polarisations. The cell is made self-consistent, without spin, with a whole 1s electron or half of one taken from that O and from the cell, in the meta-GGA r²SCAN or LAK. With that density held, the empty levels are found at four special k-points. A line's energy is its level, plus the cost in total energy of the whole hole in the same functional, plus one constant for each method, which puts crystalline ZnO's highest peak at 537.6 eV, the median of seven published spectra, which span 1.1 eV. Lines are Gaussians, 1 eV wide at half height, and there are no vibrations or excitations of a second electron. Everything is for 528 to 548 eV. The edge is where the cross-section first reaches 0.25 Mb, the mean energy is weighted by it, and a peak is a maximum that stands out by 3% of the highest. An initial-state shift is the depth of r²SCAN's 1s level with no hole, less the mean in the perfect cell. For that, the levels of the half of the atoms that lie furthest from the defect are aligned with the perfect cell's. The O is the hydroxyl's, or at a vacancy the one within 4 Å whose level the vacancy changes most, up or down. It's compared with the O at the same site of the perfect film. A film's spectrum would be the mean over all its O. The initial-state shifts aren't corrected for the charged defect's periodic images or background. In, Ga and Zn count as bonded to O within 2.65, 2.35 and 2.5 Å, and to H within 2.45, 2.2 and 2.25, and H to O within 1.3.", "film's_making": "The film is modelled by 8 cubic, periodic and stoichiometric cells of 168 atoms, with no surface and no hydrogen of their own. A learned potential cooled each from a melt, at 10 K/ps from 1,900 to 700 K, in a swollen box that it then released, which left it less dense, with wider voids. r²SCAN relaxed the cells to zero pressure, though a cube keeps a shear stress of about 1 GPa, and aged them: it put a vacancy (neutral, and +2) or a proton at each O, or a hydride beside each metal atom, relaxed, undid that and relaxed again, and kept any form that was over 0.04 eV lower with no O–O or metal–metal bond. A wider search can still find lower ones. A sputtered or ALD film isn't made so, and its structure may differ.", "known_errors": "At three sites in r²SCAN with a whole hole, a 3×3×3 mesh in place of the four k-points changed the cross-section by 1% on average, and moved the edge and peaks by at most 0.1 eV, though a faint peak can come or go. No larger cell was tried, and no second code has repeated a spectrum.", "lab_check": "Six measured peaks of crystalline β-Ga₂O₃, In₂O₃ and Mg(OH)₂ were compared with our nearest ones. On the scale that we had fixed beforehand, from the highest peaks of ZnO and MgO, r²SCAN's with a whole hole were 1.0 eV off on average, or 30% of the peaks' spacing, which misses our bar of 15%. That matched different peaks of MgO, so after seeing the spectra we set the scale here on ZnO alone. On it the miss is 0.5 eV (15%) with a whole hole in either functional, which is no fresh test. Half a hole does as well on the oxides, but gives no separate first peak in the hydroxide. The heights weren't checked, and we found no measured spectrum of a film like these or of a defect.", "series": "O K edges: added H atoms in amorphous InGaZnO₄ of low density (5.24 g/cm³)", "cell": {"name": "cell 1, site 167", "atoms_with_no_defect": "In24 Ga24 Zn24 O96", "side_Å": 13.43, "film's_density_g/cm³": 5.24}, "charge": "+1", "hydrogen_is": "a hydroxyl", "atoms_within_4_Å_of_the_defect_or_described_below,_by_their_numbers_in_this_cell,_xyz_in_Å": "H 168: 0.00 0.00 0.00; O 99: -0.47 0.36 -0.77; O 97: 2.04 0.95 -0.39; In 22: 1.30 0.43 -2.22; O 159: -0.87 -2.51 -0.01; In 0: -1.58 -1.39 -1.65; In 18: -2.13 1.70 -0.17; Zn 67: 1.09 2.51 0.08; O 167: -2.15 -0.05 2.24; O 73: -3.10 -0.17 -0.69; O 145: -0.65 3.12 0.47; O 134: 0.02 -1.18 -3.05; Zn 51: -0.81 -0.84 3.45; O 80: 0.46 -2.16 2.91; In 3: 0.36 -3.45 1.26; O 85: -2.05 2.73 -1.93; O 104: 2.81 -0.92 -2.59", "O": "atom 99", "is": "a hydroxyl's O", "neighbours_(and_how_many_O_each_metal_has)": "In at 2.22 Å (5 O), In at 2.25 Å (6 O), In at 2.30 Å (5 O); H at 0.969 Å", "from_the_defect_Å": 0.97, "in_the_perfect_film": "In at 2.07 Å (5 O), In at 2.11 Å (5 O), In at 2.12 Å (6 O)", "moved_from_there_Å": 0.39, "initial-state_shift_in_r²SCAN_eV": 1.15, "of_which_the_change_from_the_perfect_film_eV": 1.9, "absorption_in_the_perfect_film": {"cross-section_in_Mb_at_every_0.5_eV_from_528_eV": {"r²SCAN, whole hole": "0.00 0.00 0.00 0.00 0.02 0.06 0.16 0.34 0.66 0.89 0.91 0.73 0.58 0.62 0.63 0.59 0.59 0.60 0.63 0.71 0.79 0.81 0.79 0.69 0.53 0.40 0.35 0.33 0.33 0.36 0.41 0.45 0.46 0.40 0.33 0.31 0.33 0.34 0.33 0.34 0.36", "r²SCAN, half a hole": "0.00 0.00 0.00 0.02 0.05 0.11 0.19 0.36 0.62 0.87 0.94 0.78 0.72 0.71 0.69 0.69 0.67 0.65 0.70 0.82 0.90 0.99 1.02 0.89 0.68 0.55 0.47 0.42 0.42 0.47 0.50 0.54 0.51 0.44 0.39 0.38 0.38 0.37 0.37 0.39 0.40", "LAK, whole hole": "0.00 0.00 0.00 0.00 0.02 0.08 0.19 0.38 0.66 0.85 0.88 0.71 0.61 0.64 0.63 0.59 0.58 0.58 0.59 0.65 0.73 0.76 0.75 0.62 0.47 0.38 0.35 0.34 0.34 0.37 0.43 0.47 0.45 0.37 0.32 0.31 0.33 0.33 0.32 0.34 0.35"}, "peaks_in_eV_(and_Mb)": {"r²SCAN, whole hole": "532.8 (0.93), 534.8 (0.64), 538.3 (0.81), 543.9 (0.46)", "r²SCAN, half a hole": "532.8 (0.95), 538.8 (1.03), 543.6 (0.54)", "LAK, whole hole": "532.8 (0.89), 534.6 (0.65), 538.6 (0.76), 543.6 (0.47)"}, "edge_eV": {"r²SCAN, whole hole": 531.28, "r²SCAN, half a hole": 531.22, "LAK, whole hole": 531.21}, "mean_energy_eV": {"r²SCAN, whole hole": 538.33, "r²SCAN, half a hole": 538.49, "LAK, whole hole": 538.29}}, "absorption_with_the_defect": {"cross-section_in_Mb_at_every_0.5_eV_from_528_eV": {"r²SCAN, whole hole": "0.00 0.00 0.00 0.00 0.00 0.00 0.00 0.00 0.01 0.05 0.12 0.28 0.60 1.12 1.62 1.54 1.05 0.74 0.70 0.69 0.64 0.62 0.71 0.80 0.82 0.75 0.65 0.60 0.54 0.48 0.42 0.39 0.40 0.40 0.42 0.44 0.42 0.39 0.37 0.36 0.36", "r²SCAN, half a hole": "0.00 0.00 0.00 0.00 0.00 0.00 0.00 0.00 0.01 0.04 0.11 0.22 0.43 0.71 0.91 0.98 0.97 0.98 0.98 0.91 0.81 0.76 0.81 0.96 1.03 0.98 0.91 0.81 0.72 0.62 0.53 0.50 0.49 0.50 0.54 0.55 0.52 0.47 0.43 0.41 0.41", "LAK, whole hole": "0.00 0.00 0.00 0.00 0.00 0.00 0.00 0.00 0.02 0.09 0.19 0.36 0.72 1.26 1.57 1.29 0.88 0.66 0.67 0.70 0.62 0.58 0.67 0.74 0.74 0.71 0.64 0.59 0.55 0.49 0.43 0.40 0.39 0.39 0.41 0.43 0.42 0.40 0.37 0.37 0.36"}, "peaks_in_eV_(and_Mb)": {"r²SCAN, whole hole": "535.2 (1.68), 539.8 (0.83)", "r²SCAN, half a hole": "536.8 (0.98), 539.9 (1.03), 545.2 (0.55)", "LAK, whole hole": "535.0 (1.57), 537.3 (0.70), 539.6 (0.75)"}, "edge_eV": {"r²SCAN, whole hole": 533.42, "r²SCAN, half a hole": 533.6, "LAK, whole hole": 533.23}, "mean_energy_eV": {"r²SCAN, whole hole": 539.21, "r²SCAN, half a hole": 539.92, "LAK, whole hole": 539.18}}, "change_from_the_perfect_film_eV": {"edge": {"r²SCAN, whole hole": 2.14, "r²SCAN, half a hole": 2.38, "LAK, whole hole": 2.03}, "mean energy": {"r²SCAN, whole hole": 0.88, "r²SCAN, half a hole": 1.43, "LAK, whole hole": 0.88}}, "run_times": ["r²SCAN ground state, with core levels and field gradients, in VASP, 2 runs (168 to 169 atoms): 754 to 1,159 s each on 16 vCPUs (AMD EPYC).", "r²SCAN single point with a core hole, and its absorption at that density, in VASP, 2 runs (168 to 169 atoms): 2,235 to 2,814 s each on 16 vCPUs (AMD EPYC, Intel Xeon).", "r²SCAN single point with half a core hole, and its absorption at that density, in VASP, 2 runs (168 to 169 atoms): 2,037 to 3,797 s each on 16 vCPUs (AMD EPYC, Intel Xeon).", "LAK single point with a core hole, and its absorption at that density, in VASP, 2 runs (168 to 169 atoms): 2,164 to 2,187 s each on 16 vCPUs (Intel Xeon).", "LAK ground state, with core levels and field gradients, in VASP, 2 runs (168 to 169 atoms): 902 to 1,158 s each on 16 vCPUs (AMD EPYC, Intel Xeon)."]}